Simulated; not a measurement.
{"material": "amorphous SiO₂/largely crystalline HfO₂ with an oxide layer of 50% Ba and 50% La, at 3.6×10¹⁴ cations/cm²", "family": "thinner and thicker dipole layers between amorphous silica and largely crystalline hafnia", "design": {"dopant": "La", "codopant": "Ba", "share": 50, "cations": 4}, "added_cations_1e14_per_cm2": {"Ba": 1.81, "La": 1.81}, "method": "Learned potentials made this structure. NEP89 quenched the two films, and PET-MAD relaxed them, and then, with every mass set to 25 u, melted the middle of the stack at 5000 K, held it at 3200 K for 4.5 ps, cooled it to 1400 K in 9 ps and then to 100 K, and relaxed it. r²SCAN at 500 eV (PAW, Γ point, dipole correction) then relaxed it for up to 12 steps, towards 0.12 eV/Å. Atoms tagged 0 stayed where the potentials put them, and those tagged 2 moved as one body. The undoped stacks' and crystalline oxides' values were calculated beforehand in the DFT code, with the same PAW files. A threshold shift is the vacuum step of a blank, which is the same stack with a layer of HfO₂, less this stack's. The blank's layer has as many cations as this one. What HSE06 adds to the blank is taken from a blank with eight. No cell was tested for whether bonds still join the silica to the hafnia.", "check_against_measurements": "At this dose the method failed its check. With La, Al and Y, mean shifts from the blank were 0.165 V off, where predicting no shift gives 0.166, though the three came out in the measured order. From the stack with no layer, which wasn't the check's zero, they were 0.05 V off. The measured values were interpolated or scaled from other doses, and the other elements and quantities are unchecked at this one. No measured shift was compared for Ba. Measured with La alone, in other stacks: −55 mV for each 10¹⁴/cm² (Suarez-Segovia et al., IEEE Electron Device Letters), and −0.35 V from a cap of unknown dose (Sato et al., VLSI Symposium 2008).", "limits": "There is no silicon channel, gate metal or fixed charge, and the layer was put at the interface by hand. The potentials have no explicit long-range electrostatics. PET-MAD's energies favour large dipoles more than r²SCAN's do, so it probably exaggerates differences between layers. The slab's free faces can set its gap. The melt's height is fixed by an assumed volume for each oxide, which the added thickness mostly repeats.", "note": "This is one small glass. Its step scatters from glass to glass by 0.6 to 1.2 V, depending on the layer, so only the mean of many is a prediction. A state's shares are as the DFT code divides it among the atoms, and another division would give other shares.", "zero_of_the_shifts": "The blank only adds HfO₂ to HfO₂, which should shift nothing, yet its vacuum step lies 0.21 ± 0.05 V from that of the stack with no layer, for an unknown cause. So the zero of these shifts is unsure by about that much, and those from the blank were mostly more negative than the measured ones.", "threshold_shift_of_all_cells_V": {"mean": -0.642, "standard_error": 0.069, "cells": 128, "mean_from_the_stack_with_no_layer": -0.429}, "r2SCAN": {"vacuum_step_hafnia_less_silica_eV": -0.511, "slab_gap_eV": 4.194, "highest_filled_state_shares": {"O": 0.93, "Si": 0.04, "Hf": 0.0, "Ba": 0.01, "La": 0.01}, "lowest_empty_state_shares": {"O": 0.55, "Si": 0.08, "Hf": 0.09, "Ba": 0.1, "La": 0.18}, "threshold_shift_V": -0.738, "largest_force_left_eV_per_angstrom": 0.077, "dopants": {"Ba": {"effective_coordination_number": 4.89, "oxygen_bond_angstrom": 2.671, "share_of_its_oxygens_on_Si": 0.5, "share_of_its_oxygens_on_Hf": 0.6}, "La": {"effective_coordination_number": 4.81, "oxygen_bond_angstrom": 2.365, "share_of_its_oxygens_on_Si": 0.38, "share_of_its_oxygens_on_Hf": 0.62}}, "Si_O_Si_bridges": 45, "oxygens_on_one_Si": 6, "O_O_bonds": 0}, "structure_from_the_learned_potentials": {"cell_angstrom": [10.5, 10.5, 28.0], "elements": "O O O O O O O O O O Si O O Si O Si O Si Si Si O O Si O Si Si O O O O O O O O O Si Si Si Si O O O O Si Si Si Si O O O O O O Si O Si Si Si O Si Si O O O Si O O O O O O O Hf O O Hf O O O Hf Hf O Hf O Hf Hf Hf Hf O Hf O O Hf O O O Hf Hf Hf O O O O O O O O O O O O Hf Hf O Hf Hf O O O Hf O O Hf O O O O O Hf O O O O O O Hf O O Hf O O O O Hf O Ba O O O O La La Ba", "tags": "000000101001100110010111001110000001011111110011010100101011101010111111111211222211112211212122112222211112221211221211111121212122122122112222111111111", "positions_angstrom": [[5.554, 1.892, 6.217], [6.562, 4.452, 5.709], [10.26, 9.547, 7.655], [0.335, 1.472, 8.773], [4.855, 10.169, 7.582], [3.696, 0.195, 5.241], [9.201, 2.399, 11.258], [0.95, 10.071, 5.328], [1.152, 8.669, 12.387], [6.982, 8.707, 7.683], [5.445, 3.518, 6.511], [3.975, 7.545, 13.573], [2.676, 5.74, 11.903], [2.313, 3.588, 6.145], [0.058, 5.784, 7.92], [4.784, 6.498, 9.682], [3.01, 3.216, 11.419], [0.138, 5.9, 6.306], [1.889, 1.726, 8.377], [5.33, 8.48, 13.84], [4.656, 7.613, 8.487], [0.233, 6.915, 10.612], [4.069, 6.426, 12.394], [7.332, 3.485, 9.852], [2.177, 0.62, 5.701], [10.296, 10.442, 8.983], [8.56, 6.096, 14.692], [2.156, 0.657, 11.966], [7.94, 4.348, 12.394], [8.821, 9.131, 5.624], [3.919, 3.954, 6.054], [5.776, 3.847, 8.101], [0.394, 7.495, 5.956], [2.238, 0.575, 7.31], [6.264, 9.827, 5.441], [5.799, 10.436, 11.363], [7.304, 8.705, 6.069], [3.207, 1.632, 11.104], [0.083, 5.639, 9.586], [0.66, 6.176, 13.309], [8.874, 0.139, 9.723], [6.252, 5.871, 9.825], [4.604, 7.241, 11.107], [2.679, 4.659, 10.696], [7.601, 5.665, 6.151], [6.919, 4.729, 8.905], [8.791, 0.828, 11.203], [5.341, 9.607, 12.673], [7.612, 5.646, 7.774], [3.713, 5.271, 9.587], [9.173, 5.46, 5.705], [10.0, 0.195, 12.108], [2.057, 3.175, 7.692], [10.387, 9.056, 6.112], [0.864, 9.797, 10.03], [5.102, 0.3, 6.097], [8.328, 7.552, 14.075], [5.566, 8.991, 8.447], [1.25, 4.567, 9.987], [0.925, 10.063, 11.622], [8.419, 3.813, 10.996], [7.103, 7.134, 5.614], [6.666, 7.566, 13.7], [1.957, 2.213, 5.279], [0.192, 7.277, 12.274], [1.336, 4.87, 5.795], [5.768, 9.592, 9.968], [9.165, 7.781, 12.678], [4.72, 1.17, 11.392], [9.246, 4.904, 10.099], [2.928, 1.471, 9.551], [7.276, 0.543, 11.677], [4.79, 2.919, 17.362], [10.194, 1.676, 17.058], [8.327, 7.043, 18.96], [1.369, 7.293, 21.227], [5.055, 4.504, 18.596], [8.109, 4.543, 18.333], [8.369, 5.928, 22.702], [10.119, 4.628, 22.331], [4.872, 2.044, 21.23], [4.872, 5.925, 22.699], [10.029, 5.571, 18.529], [8.437, 1.763, 19.08], [1.337, 3.036, 17.337], [8.61, 8.418, 17.194], [6.617, 9.877, 22.329], [6.622, 4.632, 22.33], [10.248, 6.99, 17.157], [6.679, 0.344, 18.632], [6.618, 8.404, 20.937], [1.302, 4.535, 18.84], [1.368, 2.042, 21.231], [1.462, 7.01, 19.132], [1.368, 8.733, 22.752], [8.367, 0.675, 22.706], [4.894, 8.345, 17.197], [10.202, 0.396, 18.642], [10.117, 9.879, 22.33], [3.12, 3.154, 20.945], [10.119, 3.154, 20.943], [8.366, 8.734, 22.749], [4.873, 3.484, 22.756], [2.98, 9.461, 16.995], [4.849, 9.75, 18.729], [3.058, 4.212, 17.181], [3.024, 6.877, 16.973], [4.866, 0.675, 22.701], [10.119, 8.404, 20.94], [3.119, 8.405, 20.939], [3.169, 1.641, 17.082], [8.369, 7.292, 21.224], [3.111, 5.642, 18.633], [1.419, 9.709, 19.018], [4.868, 7.293, 21.225], [3.12, 4.628, 22.332], [1.404, 1.782, 19.05], [1.37, 5.924, 22.7], [6.203, 6.716, 16.834], [6.565, 5.872, 18.594], [8.536, 8.672, 15.199], [1.73, 3.115, 15.236], [1.406, 8.259, 17.573], [4.8, 7.069, 19.052], [8.37, 3.485, 22.756], [10.355, 9.502, 17.058], [10.116, 5.876, 20.744], [6.586, 1.85, 17.244], [8.369, 2.042, 21.231], [4.804, 1.735, 19.132], [1.368, 3.482, 22.759], [3.112, 0.626, 20.745], [10.181, 4.198, 16.973], [3.119, 5.877, 20.745], [10.115, 0.626, 20.746], [3.136, 0.344, 18.67], [4.869, 8.733, 22.753], [6.616, 0.627, 20.745], [8.507, 2.871, 17.203], [6.714, 9.288, 17.245], [1.366, 0.674, 22.704], [6.621, 5.876, 20.742], [6.622, 3.155, 20.942], [3.118, 9.88, 22.33], [8.506, 9.785, 18.77], [2.891, 0.451, 14.841], [4.775, 5.184, 13.104], [4.913, 3.61, 15.478], [8.047, 3.204, 15.358], [4.958, 9.137, 15.244], [3.052, 4.935, 14.96], [6.705, 4.797, 14.379], [10.085, 3.999, 14.015]]}, "structure_after_r2SCAN": {"cell_angstrom": [10.5, 10.5, 28.0], "elements": "O O O O O O O O O O Si O O Si O Si O Si Si Si O O Si O Si Si O O O O O O O O O Si Si Si Si O O O O Si Si Si Si O O O O O O Si O Si Si Si O Si Si O O O Si O O O O O O O Hf O O Hf O O O Hf Hf O Hf O Hf Hf Hf Hf O Hf O O Hf O O O Hf Hf Hf O O O O O O O O O O O O Hf Hf O Hf Hf O O O Hf O O Hf O O O O O Hf O O O O O O Hf O O Hf O O O O Hf O Ba O O O O La La Ba", "tags": "000000101001100110010111001110000001011111110011010100101011101010111111111211222211112211212122112222211112221211221211111121212122122122112222111111111", "positions_angstrom": [[5.554, 1.892, 6.217], [6.562, 4.452, 5.709], [10.26, 9.547, 7.655], [0.335, 1.472, 8.773], [4.855, 10.169, 7.582], [3.696, 0.195, 5.241], [9.252, 2.35, 11.17], [0.95, 10.071, 5.328], [1.212, 8.671, 12.357], [6.982, 8.707, 7.683], [5.445, 3.518, 6.511], [4.042, 7.55, 13.581], [2.72, 5.767, 11.878], [2.313, 3.588, 6.145], [0.058, 5.784, 7.92], [4.813, 6.508, 9.686], [3.037, 3.222, 11.41], [0.138, 5.9, 6.306], [1.889, 1.726, 8.377], [5.398, 8.49, 13.839], [4.656, 7.613, 8.487], [0.258, 6.896, 10.624], [4.111, 6.443, 12.384], [7.344, 3.494, 9.852], [2.177, 0.62, 5.701], [10.296, 10.442, 8.983], [8.615, 6.09, 14.665], [2.156, 0.684, 11.963], [8.071, 4.302, 12.368], [8.821, 9.131, 5.624], [3.919, 3.954, 6.054], [5.776, 3.847, 8.101], [0.394, 7.495, 5.956], [2.238, 0.575, 7.31], [6.264, 9.827, 5.441], [5.814, 10.439, 11.354], [7.304, 8.705, 6.069], [3.215, 1.636, 11.096], [0.122, 5.636, 9.583], [0.756, 6.225, 13.337], [8.869, 0.095, 9.712], [6.282, 5.884, 9.829], [4.639, 7.266, 11.102], [2.724, 4.67, 10.692], [7.601, 5.665, 6.151], [6.919, 4.729, 8.905], [8.805, 0.795, 11.186], [5.371, 9.614, 12.667], [7.612, 5.646, 7.774], [3.761, 5.27, 9.582], [9.173, 5.46, 5.705], [10.001, 0.161, 12.101], [2.057, 3.175, 7.692], [10.387, 9.056, 6.112], [0.881, 9.81, 10.023], [5.102, 0.3, 6.097], [8.396, 7.563, 14.09], [5.566, 8.991, 8.447], [1.303, 4.577, 9.969], [0.944, 10.068, 11.621], [8.491, 3.773, 10.951], [7.103, 7.134, 5.614], [6.736, 7.587, 13.696], [1.957, 2.213, 5.279], [0.248, 7.289, 12.283], [1.336, 4.87, 5.795], [5.782, 9.599, 9.961], [9.226, 7.79, 12.684], [4.726, 1.169, 11.388], [9.301, 4.86, 10.053], [2.934, 1.472, 9.544], [7.284, 0.561, 11.67], [4.932, 3.096, 17.424], [10.341, 1.838, 17.09], [8.489, 7.223, 18.996], [1.524, 7.469, 21.255], [5.224, 4.696, 18.612], [8.256, 4.719, 18.352], [8.524, 6.103, 22.731], [10.274, 4.804, 22.36], [5.027, 2.22, 21.258], [5.027, 6.1, 22.727], [10.177, 5.745, 18.55], [8.593, 1.935, 19.103], [1.478, 3.2, 17.382], [8.713, 8.567, 17.222], [6.772, 10.052, 22.357], [6.777, 4.807, 22.358], [10.389, 7.15, 17.174], [6.826, 0.534, 18.662], [6.773, 8.58, 20.965], [1.442, 4.713, 18.867], [1.523, 2.218, 21.259], [1.622, 7.199, 19.143], [1.523, 8.909, 22.78], [8.522, 0.851, 22.734], [5.071, 8.53, 17.254], [10.33, 0.548, 18.67], [10.272, 10.054, 22.358], [3.275, 3.33, 20.973], [10.274, 3.33, 20.972], [8.521, 8.91, 22.777], [5.028, 3.66, 22.784], [3.148, 9.636, 17.021], [5.008, 9.926, 18.778], [3.211, 4.369, 17.257], [3.177, 7.026, 16.978], [5.021, 0.851, 22.73], [10.274, 8.58, 20.968], [3.274, 8.581, 20.968], [3.325, 1.809, 17.118], [8.524, 7.468, 21.252], [3.259, 5.834, 18.667], [1.555, 9.873, 19.026], [5.023, 7.468, 21.253], [3.275, 4.804, 22.36], [1.557, 1.945, 19.08], [1.525, 6.099, 22.728], [6.435, 6.956, 16.907], [6.733, 6.045, 18.645], [8.631, 8.678, 15.211], [1.881, 3.291, 15.286], [1.542, 8.444, 17.574], [4.95, 7.253, 19.074], [8.525, 3.661, 22.784], [10.458, 9.655, 17.082], [10.272, 6.051, 20.772], [6.726, 2.052, 17.296], [8.524, 2.217, 21.26], [4.941, 1.912, 19.165], [1.524, 3.658, 22.787], [3.267, 0.802, 20.773], [10.326, 4.36, 17.0], [3.274, 6.053, 20.773], [10.27, 0.802, 20.774], [3.278, 0.508, 18.702], [5.024, 8.908, 22.781], [6.771, 0.802, 20.773], [8.662, 3.034, 17.235], [6.849, 9.545, 17.22], [1.521, 0.85, 22.732], [6.776, 6.052, 20.77], [6.777, 3.331, 20.97], [3.273, 10.055, 22.358], [8.627, 9.946, 18.808], [3.293, 0.728, 14.853], [4.828, 5.204, 13.08], [5.02, 3.704, 15.5], [8.195, 3.266, 15.374], [5.069, 9.174, 15.236], [3.171, 5.123, 15.048], [6.81, 4.74, 14.287], [10.22, 4.037, 14.035]]}, "run_times": ["melt and quench of 2 cells with the learned potential PET-MAD, 64 runs (153 atoms): 1,863 to 4,908 s each on 4 vCPUs (AMD EPYC, Intel Xeon).", "r²SCAN relaxation, 128 runs (153 atoms): 119 to 816 s each on 16 vCPUs (AMD EPYC, Intel Xeon).", "HSE06 single point, 4 runs (153 atoms): 329 to 444 s each on 16 vCPUs (AMD EPYC)."]}